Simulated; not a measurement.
{"formula": "KNa2NiO2", "space_group": "P2_1/c", "property": "altermagnetism and spin splitting", "method": {"name": "r²SCAN", "program": "dft", "known_error": "Its classing of a given order agreed with a second analysis for all 137 antiferromagnets in our tests, so it is as sure as the calculated order and structure."}, "notes": ["These values belong to the calculated collinear order, which may well not be the real one, and another order would have others.", "The remaining notes are on the crystal's structure and ground state.", "r²SCAN can choose the wrong magnetic order, or give one to a crystal that really has none."], "caution": "The crystal's structure or ground state is in some doubt; see the notes after the results.", "structure": {"cell": {"a": 5.752, "b": 12.409, "c": 6.253, "beta": 117.91}, "sites": [["K", "4e", 0.1227, 0.129, 0.3096], ["Na", "4e", 0.4377, 0.7465, 0.7119], ["Na", "4e", 0.4835, 0.0019, 0.7641], ["Ni", "4e", 0.0026, 0.1233, 0.7611], ["O", "4e", 0.3384, 0.6135, 0.9285], ["O", "4e", 0.3444, 0.1377, 0.9503]], "relaxed_in": "r²SCAN", "starting_structure": "a calculated one from the Materials Project"}, "values": {"is_altermagnet": false, "largest_spin_moment_within_a_sphere_μB": 0.83, "best_other_order_less_best_altermagnet_meV_per_magnetic_atom": -1.8}, "ground_state": {"method": "r²SCAN", "program": "dft", "energy_above_hull_meV_per_atom": 21, "magnetic_order": "antiferromagnetic"}, "notes_on_the_results": {"notes": ["In the calculated order, spins are opposed in all of the Ni–Ni pairs at 4.29 Å and in all at 4.43 Å. The real crystal's pattern can be another.", "It isn't an altermagnet, since an inversion takes one spin's atoms to the other's, which makes the two spins' bands the same at every k-point. Of the orders that were searched, the best altermagnet lies 1.8 meV per Ni higher. That compares the best order of each sort on the structure and k-points of the search's rougher runs, and so leaves out what each gains by relaxing.", "The remaining notes are on the crystal's structure and ground state.", "The crystal's relaxation began in space group Cmce with 24 atoms in the primitive cell, and didn't keep that symmetry.", "The pattern of the opposed spins is in doubt, since the order that was lowest in rougher runs seems to lack a change of structure by which the ground state gained.", "Without a U, the gap in r²SCAN of a compound with moments on an open d shell can be several times too narrow."]}}